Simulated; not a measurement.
{"material": "amorphous C₅₃H₄₇ at 1.947 g/cm³", "nominal_atomic_percent": {"C": 53.0, "H": 47.0}, "how_its_cells_were_made": "Learned potentials (NEPs) cooled 6 melts of about 149 atoms (starting temperature 4000 K) at 8.8 to 35 K/ps, at the stated density. Of several coolings of each, the amorphous one of lowest energy was annealed by the learned potential PET-MAD. The amorphous ones were 5 from NEP89. VASP, in r²SCAN+rVV10 without spin, then relaxed each glass's atoms at 0 K. Springs hindered gas molecules from forming while it was hot. The density is an input. So fast a quench leaves far more dangling bonds than a real film has, and the composition may really crystallise or unmix.", "remarks": ["Some of these results are doubtful; see the notes after them."], "cell": "Number 1 of 5. One cell's values scatter about the glass's.", "atoms_in_the_cell": {"C": 79, "H": 70}, "structure": {"method": "A learned potential's quench, last relaxed in r²SCAN+rVV10 by our DFT code.", "cubic_cell_side_angstrom": 9.544, "positions_angstrom": {"C": [[1.5, 0.88, 1.55], [0.13, 6.39, 4.52], [0.4, 1.63, 5.84], [2.36, 8.72, 7.69], [6.2, 7.69, 6.07], [8.74, 8.87, 0.39], [7.75, 5.49, 0.56], [2.15, 3.61, 6.62], [6.98, 6.09, 9.09], [2.2, 9.51, 3.72], [5.9, 5.66, 8.44], [5.05, 1.4, 3.29], [5.83, 3.27, 8.16], [7.35, 0.86, 8.12], [7.67, 0.4, 9.53], [5.3, 4.37, 8.66], [0.02, 6.01, 8.71], [1.76, 9.33, 2.45], [8.07, 4.02, 2.44], [4.56, 1.32, 1.01], [4.13, 7.49, 0.87], [4.36, 0.73, 5.61], [6.5, 8.34, 7.35], [3.11, 8.57, 4.29], [8.66, 8.57, 4.65], [8.26, 1.63, 2.1], [1.04, 5.79, 2.51], [3.01, 6.52, 0.61], [6.51, 0.28, 7.26], [3.55, 2.84, 4.68], [0.46, 7.05, 6.63], [1.24, 2.79, 5.71], [9.12, 7.6, 2.47], [5.19, 2.17, 2.04], [2.1, 0.64, 7.35], [1.8, 1.48, 8.62], [4.01, 8.75, 0.04], [5.85, 0.94, 6.09], [1.16, 8.25, 8.51], [1.96, 4.71, 4.54], [0.81, 0.63, 6.6], [8.59, 0.27, 4.11], [8.1, 1.71, 0.64], [2.85, 2.56, 5.88], [3.31, 1.35, 6.61], [7.35, 4.45, 1.32], [3.1, 5.45, 9.09], [9.21, 4.77, 7.94], [8.51, 0.38, 2.7], [5.62, 4.91, 4.04], [1.96, 2.16, 1.92], [0.56, 9.05, 9.39], [9.36, 6.15, 5.91], [8.62, 1.44, 5.07], [1.26, 0.68, 0.22], [9.23, 5.79, 0.57], [5.74, 7.43, 3.77], [2.39, 4.94, 5.99], [6.43, 9.3, 0.68], [4.21, 5.2, 3.67], [7.91, 2.55, 4.36], [1.74, 3.22, 1.17], [1.19, 5.8, 3.88], [8.14, 2.73, 2.91], [5.04, 0.2, 0.46], [4.09, 4.36, 9.48], [8.73, 8.8, 1.89], [0.52, 7.05, 8.04], [3.2, 4.09, 3.88], [5.3, 7.94, 5.11], [4.34, 1.71, 4.39], [9.08, 7.49, 3.87], [3.77, 8.46, 8.13], [8.61, 5.08, 6.6], [4.16, 8.87, 5.09], [0.15, 6.51, 1.79], [6.45, 6.12, 3.68], [0.94, 3.61, 4.54], [5.66, 4.59, 5.51]], "H": [[6.4, 4.0, 1.11], [1.01, 3.22, 0.37], [8.51, 4.15, 8.5], [3.08, 9.17, 0.39], [0.16, 9.34, 6.75], [1.85, 8.35, 2.01], [5.0, 3.77, 5.77], [6.72, 3.34, 7.55], [9.03, 2.02, 0.14], [5.91, 8.0, 8.19], [3.45, 5.18, 6.04], [6.85, 2.27, 4.36], [6.49, 8.23, 0.5], [0.93, 3.05, 3.61], [2.08, 0.93, 4.18], [7.9, 3.5, 4.85], [6.39, 0.61, 5.2], [6.64, 4.29, 5.82], [8.54, 4.16, 6.06], [6.76, 6.05, 2.64], [0.56, 4.18, 7.83], [2.86, 5.99, 1.54], [7.38, 2.48, 0.36], [2.34, 4.09, 1.25], [2.2, 3.51, 7.68], [2.66, 2.16, 2.74], [4.71, 3.14, 2.12], [3.92, 1.7, 7.44], [5.54, 0.43, 3.27], [0.99, 7.79, 6.07], [5.43, 2.29, 8.38], [1.87, 5.71, 6.51], [3.06, 7.59, 3.84], [7.36, 6.11, 4.26], [6.0, 2.01, 6.16], [6.96, 6.98, 5.79], [4.0, 7.83, 1.89], [7.66, 1.88, 7.94], [5.37, 5.45, 6.08], [3.33, 5.84, 8.1], [7.4, 7.0, 8.73], [2.33, 8.2, 6.74], [4.05, 7.46, 7.85], [3.66, 3.37, 9.45], [8.46, 4.79, 3.09], [4.38, 4.54, 0.97], [5.44, 6.29, 7.7], [6.43, 8.19, 3.37], [0.07, 4.78, 0.75], [4.91, 7.43, 3.08], [4.17, 5.53, 2.63], [3.51, 1.47, 0.91], [2.94, 3.77, 2.89], [2.1, 7.08, 0.48], [6.25, 2.33, 1.86], [2.69, 2.02, 8.94], [8.39, 7.91, 0.03], [8.58, 8.45, 5.71], [3.89, 6.04, 4.27], [5.98, 4.05, 3.48], [9.51, 4.03, 4.64], [2.11, 5.02, 8.98], [7.53, 8.07, 7.56], [1.44, 4.93, 2.04], [6.61, 9.39, 1.75], [1.06, 2.22, 8.32], [8.0, 1.13, 5.9], [4.38, 9.11, 7.53], [7.6, 5.45, 6.77], [5.11, 7.0, 0.82]]}}, "density": {"method": "It's an input.", "g_per_cm3": 1.95}, "pressure": {"method": "The static pressure at that density, in r²SCAN+rVV10 by our DFT code.", "known_error": "It was within 1.5 GPa of VASP's in 19 films. It depends on the quench, and isn't a prediction of a deposited film's stress.", "caution": "Some of these results are doubtful; see the notes after them.", "gpa": 16.2, "notes_on_the_results": {"caution": ["At this density the quenched network is strongly compressed, so the values below aren't those of a film that is free of stress."]}}, "thermal_conductivity": {"method": "Calculated by the harmonic theory of Allen and Feldman, in r²SCAN+rVV10 without spin, by our plane-wave PAW DFT code. That relaxed the cell's atoms again at its volume, to 0.003 eV/Å, and found its force constants by perturbation theory, at 500 eV and the k-point (¼, ¼, ¼). They were interpolated to 4×4×4 wavevectors. The long-ranged forces of the Born charges are left out in this cell, where the filled and empty levels at that k-point, which may be a defect's, lie within 0.5 eV, and the levels there are smeared by 0.05 eV. A mode's diffusivity sums its couplings to the others by the heat flux, and we gave that sum's delta function a Gaussian's standard deviation of 2.5 meV, which is four spacings of the lower half of the modes. The modes have Bose–Einstein statistics, and the structure is frozen at every temperature. Anharmonicity, the long free paths of sound waves, any electrons' heat and a film's interfaces are left out.", "known_error": "It failed its check, and can read far too low. For 17 films of silicon nitride, silicon and carbon at room temperature, it gave a median 0.7 of the measured value, and 0.4 to 1.0 for eight in ten. It told them apart no better than one constant does. Hydrogenated silicon came out at a third of the measured value, and a bulk diamond-like carbon at under a tenth. Three carbon films read 0.8 to 1.5 at room temperature, and 0.4 to 0.9 at 100 K.", "cautions": ["Some of these results are doubtful; see the notes after them."], "at_300_k_w_per_m_k": 1.09, "along_x_y_and_z_at_300_k_w_per_m_k": [0.904, 1.11, 1.25], "by_temperature_w_per_m_k": {"100 K": 0.392, "150 K": 0.62, "200 K": 0.807, "250 K": 0.961, "300 K": 1.09, "400 K": 1.28, "500 K": 1.41, "600 K": 1.51}, "notes_on_the_results": {"cautions": ["In this cell, halving or doubling the Gaussian changes the value at 100 K by 10%."]}}, "notes_on_the_results": {"remarks": ["1 of the 6 melts ended with crystallites or stacked layers, and is left out."]}, "run_times": ["r²SCAN+rVV10 relaxation, perturbation theory and Allen–Feldman sums in our DFT code (149 atoms): 574 s on 16 vCPUs (AMD EPYC)."]}